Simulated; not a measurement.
{"formula": "La6Sb3AsS2", "space_group": "C2/m", "property": "optical response and colour of a metal", "method": {"name": "r²SCAN+rVV10", "program": "dft", "known_error": "In our tests on 21 metals, its reflectance near 633 nm missed the measured one by 4 percentage points in the median, but by 19 to 28 in copper, TiN and AuAl₂, and in an earlier test by 38 in VN."}, "notes": ["The spectrum is that of independent particles, without local fields or spin–orbit coupling. The free electrons' damping isn't calculated, but taken as 0.1 eV. The transitions between bands are smeared by 0.1 eV, and their lifetimes, which would smooth peaks and dips, are left out.", "A reflectance is a flat surface's at normal incidence, and the colour is that of its mirror reflection in daylight. They and ε are means over polarisations. The film is free-standing and has that mean ε, and the sunlight is AM1.5G. The sphere is far smaller than the wavelength, and a value for a range is a mean over photon energy.", "r²SCAN+rVV10 misplaces the f levels of La, so the transitions from or to them are unreliable.", "The lowest plasmon is taken as the first energy at which ε₁ rises through zero with an ε₂ under 2, or under 5 if that zero is sharp. The strongest peak of energy loss can lie far higher."], "structure": {"cell": {"a": 19.272, "b": 4.431, "c": 8.833, "beta": 103.16}, "sites": [["La", "4i", 0.1631, 0, 0.5916], ["La", "4i", 0.1703, 0, 0.0729], ["La", "4i", 0.496, 0, 0.2584], ["Sb", "2a", 0, 0, 0], ["Sb", "4i", 0.3331, 0, 0.6686], ["As", "2c", 0, 0, 0.5], ["S", "4i", 0.3323, 0, 0.1655]], "relaxed_in": "r²SCAN+rVV10", "starting_structure": "a calculated one from the Alexandria database"}, "values": {"unscreened_plasma_energy_of_free_electrons_eV": 3.36, "polarisation_of_plasmon_and_onset": "none, as they are those of the mean ε", "lowest_plasmon_eV": 1.01, "interband_onset_eV": null, "width_of_clear_window_above_plasmon_eV": 0.0, "reflectance_percent": {"450 nm": 33, "550 nm": 31, "633 nm": 31, "650 nm": 31}, "permittivity_at_633_nm": {"ε1": 7.7, "ε2": 6.8}, "interband_ε2": {"0.5 eV": 2.0, "0.75 eV": 1.8, "1 eV": 1.4, "1.25 eV": 2.0, "1.5 eV": 4.3, "2 eV": 6.6, "3 eV": 8.5, "5 eV": 7.4}, "colour_CIELAB": {"L*": 63, "a*": -1, "b*": -3, "C*": 3}, "sunlight_absorbed_by_an_opaque_piece_percent": 66, "daylight_through_a_10_nm_film_percent": 48, "width_of_hyperbolic_range_eV": 0.0, "absorption_of_a_small_sphere_in_water_um2_per_um3": {"400 to 700 nm": 12, "700 to 1350 nm": 7.6}, "mean_interband_ε2_from_800_to_2500_nm": 2.1}, "ground_state": {"method": "r²SCAN+rVV10", "program": "dft", "energy_above_hull_meV_per_atom": 34, "magnetic_order": "none"}, "notes_on_the_results": {"notes": ["With the transitions between bands, the lowest plasmon lies at 1.01 eV, where the mean ε₁ rises through zero and ε₂, with the free electrons' part, is 2.5. With such a loss a zero counts only if its width is under a fifth of its energy, and this one's width is 0.19 eV, which depends on the assumed damping.", "Up to 8 eV, the mean ε₂ of the transitions between bands has local peaks of 9.0 at 3.4 eV and 8.5 at 6.2 eV. It is already over 1 at 0.3 eV, the lowest energy that is looked at, so no onset is given. It is over 1 at the plasmon, so no clear window, in which it would stay under 1, opens there.", "At 633 nm, depending on the polarisation, the reflectance runs from 28 to 34%, a contrast of 5 points by the unrounded values.", "Between 0.5 and 5 eV, a small sphere of it in water absorbs with its most prominent peak at 0.91 eV, where its cross-section for each volume is 32 μm² per μm³ and ε is −2.5 + 2.6i for the polarisation that absorbs most. By 5 eV that cross-section has risen further, to 45. The sphere's plasmon needs ε₁ near −3.5 and a small ε₂."]}, "run_times": {"this_property": ["r²SCAN+rVV10 single point with independent-particle optics (12 atoms, 200 k-points, 100-point k-mesh for the optics, 241 bands, k·p interpolation between the k-points): 2.1 min on 16 vCPUs (AMD EPYC)."]}}